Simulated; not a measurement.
{"formula": "KLiBaBr4", "space_group": "P2_1/m", "property": "band gap", "method": {"name": "HSE06, without phonons or spin–orbit coupling, but for the values that name the coupling", "program": "dft"}, "structure": {"cell": {"a": 7.007, "b": 7.226, "c": 9.193, "beta": 109.67}, "sites": [["K", "2e", 0.1997, 0.25, 0.0455], ["Li", "2e", 0.7607, 0.25, 0.1928], ["Ba", "2e", 0.2657, 0.25, 0.5717], ["Br", "2e", 0.573, 0.25, 0.3783], ["Br", "2e", 0.591, 0.25, 0.9127], ["Br", "4f", -0.009, 0.4965, 0.7266]], "relaxed_in": "r²SCAN+rVV10", "starting_structure": "a calculated one from the Alexandria database"}, "values": {"band_gap_eV": 5.33, "gap_type": "direct", "valence_top_at": "Γ", "conduction_bottom_at": "Γ", "least_direct_gap_eV": 5.33, "band_gap_with_spin_orbit_eV": 5.25}, "ground_state": {"method": "r²SCAN+rVV10", "program": "dft", "energy_above_hull_meV_per_atom": 38, "band_gap_eV": 4.75, "magnetic_order": "none"}, "notes_on_the_results": {"notes": ["The gap with spin–orbit coupling is HSE06's, less the 0.08 eV that the coupling takes from the gap in r²SCAN on this structure."], "on_the_method": {"known_error": "In our tests on ten ionic halides to which it gave 4 to 6 eV, HSE06 was 1.1 to 2.6 eV narrower than the measured band gap."}}, "run_times": {"this_property": ["HSE06 single point with band energies (14 atoms, 18 k-points, bands at 6 k-points): 18 s on 16 vCPUs (Intel Xeon).", "r²SCAN single point (14 atoms, 24 k-points): 10 s on 4 vCPUs (Intel Xeon).", "r²SCAN single point (14 atoms, 100 k-points): 8 s on 16 vCPUs (Intel Xeon).", "r²SCAN single point with band energies (14 atoms, 24 k-points, bands at 75 k-points): 11 s on 16 vCPUs (Intel Xeon).", "r²SCAN single point with band energies (14 atoms, 24 k-points, bands at 21 k-points): 22 s on 4 vCPUs (Intel Xeon).", "r²SCAN+SOC single point with band energies (14 atoms, 24 k-points, with a search for the band edges over many further k-points): 22 s on 16 vCPUs (Intel Xeon).", "Together these used 18 vCPU-minutes.", "Of these, the runs added for a study of the band edges with spin–orbit coupling (methods run: r²SCAN, r²SCAN+SOC) used 13 vCPU-minutes.", "A calculation may also rest on runs that weren't added for it."]}}